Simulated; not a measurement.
{"formula": "Hf4NS5", "space_group": "C2/m", "property": "relaxed structure and formation energy", "method": {"name": "r²SCAN", "program": "dft", "known_error": "On compounds other than oxides and halides in our tests, it missed measured formation enthalpies by 0.06 eV per atom and volumes by 1.6% on average. Its competing phases and elements may have used any of our builds. Put on one zero, their energies agreed within 0.13 meV per atom in nine of ten, but about one magnetic run in fifty ended in another state."}, "notes": ["A learned potential took the relaxation's first steps, and DFT finished it. No distortion of lower symmetry was looked for, except any that an order of spins or orbitals brings, so the crystal may be unstable against one.", "The values with spin–orbit coupling rest on a further run, with no atom moved. All the others leave it out.", "The hull is built from a list of measured and predicted phases of these elements, in the same method. Most of those were relaxed by a learned potential and then loosely by DFT, which in a few left the potential's cell as it was.", "In our tests the cohesive energies of 22 transition metals missed by 0.4 eV per atom on average, and a compound carries its elements' errors in proportion.", "The states at the Fermi level are averaged over about 0.1 eV.", "A label such as Hf1 counts that element's sites, in the structure's order.", "The formation energy is relative to hcp Hf, N₂ molecules and orthorhombic S₈.", "Our list of phases has no other structure of this formula, so none was compared."], "structure": {"cell": {"a": 15.446, "b": 3.487, "c": 7.037, "beta": 102.9}, "sites": [["Hf", "4i", 0.1503, 0, 0.0786], ["Hf", "4i", 0.4994, 0, 0.2242], ["N", "2a", 0, 0, 0], ["S", "2c", 0, 0, 0.5], ["S", "4i", 0.3299, 0, 0.173], ["S", "4i", 0.3357, 0, 0.6641]], "relaxed_in": "r²SCAN", "before_relaxation": {"source": "a calculated one from the Alexandria database", "space_group": "C2/m", "cell": {"a": 15.461, "b": 3.483, "c": 7.067, "beta": 102.62}, "sites": [["Hf", "4i", 0.1504, 0, 0.0764], ["Hf", "4i", 0.4991, 0, 0.2234], ["N", "2a", 0, 0, 0], ["S", "2c", 0, 0, 0.5], ["S", "4i", 0.3295, 0, 0.1758], ["S", "4i", 0.3358, 0, 0.6656]]}}, "values": {"formation_energy_eV_per_atom": -1.733, "energy_above_hull_meV_per_atom": 89, "cohesive_energy_eV_per_atom": 6.23, "band_gap_eV": 0.0, "states_at_fermi_level_per_eV_per_atom": 0.22, "unenhanced_sommerfeld_coefficient_mJ_per_K2_per_mol_of_atoms": 0.51, "density_g_per_cm3": 7.99, "volume_Å3_per_atom": 18.47, "magnetic_order": "none", "formation_energy_with_spin_orbit_eV_per_atom": -1.729, "band_gap_with_spin_orbit_eV": 0.0, "states_at_fermi_level_with_spin_orbit_per_eV_per_atom": 0.22, "dimensions_of_bonding": 3, "is_polar": false, "nearest_neighbours_Å": {"Hf–N": 2.26, "Hf–S": 2.49}, "neighbours": {"Hf1": "1 N at 2.26 Å and 5 S (2 at 2.49, 2 at 2.55 and 1 at 2.70 Å) [HfNS₅ octahedron, angles 84 to 96°]", "Hf2": "2 N at 2.35 Å, 4 S (1 at 2.49, 1 at 2.56 and 2 at 2.61 Å) and 5 Hf (1 at 3.16, 2 at 3.25 and 2 at 3.27 Å) [HfN₂S₄ octahedron, angles 84 to 96°]", "N": "6 Hf (2 at 2.26 and 4 at 2.35 Å)", "S1": "4 Hf at 2.61 Å", "S2": "4 Hf (2 at 2.55, 1 at 2.56 and 1 at 2.70 Å)", "S3": "3 Hf at 2.49 Å"}, "lowest_mixture_of_other_formulas": [{"formula": "Hf5S8", "space_group": "R-3m", "share_of_atoms": 0.65, "formation_energy_eV_per_atom": -1.776, "structure_is_by_analogy": true}, {"formula": "Hf2N2S", "space_group": "P6_3/mmc", "share_of_atoms": 0.25, "formation_energy_eV_per_atom": -1.996, "structure_is_by_analogy": true}, {"formula": "HfS", "space_group": "P-6m2", "share_of_atoms": 0.1, "formation_energy_eV_per_atom": -1.689, "structure_is_from": "the Materials Project"}], "energy_above_that_mixture_meV_per_atom": 89}, "notes_on_the_results": {"notes": ["Through its 1 N and 5 S, Hf1 shares edges with 8 Hf, and corners with 2 Hf (Hf–N/S–Hf 174 to 180°). Through its 2 N and 4 S, Hf2 shares edges with 8 Hf, and corners with 5 Hf (Hf–N/S–Hf 174 to 180°).", "No lower state came from starting with parallel spins."]}, "run_times": {"relaxation_and_ground_state": ["The learned potential PET-MAD, first guess at the structure, which DFT may not use (10 atoms): 11 s on 4 vCPUs (Intel Xeon).", "r²SCAN single point, 2 runs (10 atoms): 13 s (200 k-points, light settings) and 14 s (60 k-points, spin-polarised) on 4 vCPUs (AMD EPYC).", "r²SCAN single point, 3 runs (10 atoms): from 9 s (200 k-points, spin-polarised, light settings) to 20 s (576 k-points) on 16 vCPUs (AMD EPYC), summing to 39 s.", "r²SCAN relaxation (10 atoms, 240 k-points, 7 steps): 17 s on 16 vCPUs (AMD EPYC).", "r²SCAN single point with band energies (10 atoms, 270 k-points, bands at 341 k-points): 16 s on 16 vCPUs (AMD EPYC).", "r²SCAN single point with density of states (10 atoms, 108 k-points, 864-point k-mesh for the density of states): 10 s on 16 vCPUs (AMD EPYC).", "r²SCAN+SOC single point with density of states (10 atoms, 108 k-points, 864-point k-mesh for the density of states): 41 s on 16 vCPUs (AMD EPYC).", "Together these used 35 vCPU-minutes."]}}